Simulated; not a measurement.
{"formula": "BiCu6O8", "space_group": "Fm-3m", "property": "electric field gradients and quadrupole couplings", "method": {"name": "r²SCAN+U (U = 3 eV on Cu)", "program": "dft", "known_error": "In our tests on 74 crystals, none a known magnet or with a U, 83 quadrupole couplings lay typically 10% from the measured ones, but small ones can be far off, and in four salts with nearly degenerate d orbitals Fe's Mössbauer splittings were mostly 1.6 to 3 times too large."}, "notes": ["The gradients are for atoms at rest. Vzz is the tensor's principal value of largest size. A coupling is the size of eQVzz/h, for the isotope's tabulated quadrupole moment Q (Stone, IAEA, INDC(NDS)-0833, 2021).", "Spin–orbit coupling is left out, which can move the gradients at and beside Bi. In our tests it moved some heavy elements' by next to nothing, and Bi's in Bi₂Se₃ by over half.", "The remaining notes are on the crystal's structure and ground state.", "r²SCAN+U can choose the wrong magnetic order, or give one to a crystal that really has none."], "caution": "Some of these results are doubtful; see the notes after them.", "values": {"sites": {"Bi": {"Vzz_1e21_V_per_m2": null}, "Cu": {"Vzz_1e21_V_per_m2": -3.87, "asymmetry": 0.13, "isotope": "63Cu", "quadrupole_coupling_size_MHz": 20.6, "highest_NQR_line_MHz": 10.3}, "O": {"Vzz_1e21_V_per_m2": -4.63, "asymmetry": 0.29, "isotope": "17O", "quadrupole_coupling_size_MHz": 2.87, "highest_NQR_line_MHz": 0.846}}}, "structure": {"cell": {"a": 9.328}, "sites": [["Bi", "4a", 0, 0, 0], ["Cu", "24d", 0, 0.25, 0.25], ["O", "32f", 0.144, 0.144, 0.144]], "relaxed_in": "r²SCAN+U (U = 3 eV on Cu)", "starting_structure": "a calculated one, made by putting other elements into a structure from the Materials Project or the Crystallography Open Database and relaxing it with the learned potential PET-OMat"}, "ground_state": {"method": "r²SCAN+U", "program": "dft", "energy_above_hull_meV_per_atom": 64, "magnetic_order": "antiferromagnetic"}, "notes_on_the_results": {"notes": ["In 10²¹ V/m², Vzz comes out as +0.52 (asymmetry 0.00) at Bi. That isn't given as a value, since this run lacks the harder PAW data that we use for that element.", "Among the atoms of Cu, Vzz lies along 6 different directions.", "By Löwdin's projections, Cu's d orbitals hold 9.31 electrons, and dxy + dx²−y² − (dxz + dyz)/2 − dz² is −0.56, with z along the axis of Vzz. These counts move charge from anions to cations, so they compare only between sites with like neighbours, and to about 0.03 electron. A positive imbalance makes Vzz more positive, but uneven p orbitals, which aren't counted, often outweigh it.", "At O, a coarser mesh of k-points may change the gradient by up to a quarter, or by 0.04 × 10²¹ V/m² where it is small.", "The gradients are those of the magnetic state, whose order, uneven filling of the orbitals or slight distortion can give a site a gradient or an asymmetry that the structure's symmetry forbids. Where it makes a site's atoms differ, the largest is given. Vzz runs from −3.87 to −3.56 at Cu. An NQR line leaves out the hyperfine field of that order, which would split it.", "The remaining notes are on the crystal's structure and ground state.", "In its magnetic order, a distortion strains the crystal by up to 0.3% and shifts atoms by up to 0.02 Å, which is averaged out in the structure that is given.", "The electrons with a U may settle in several states, and this is the lowest that a search found in this cell.", "The crystal comes out as a metal with its U, which suits insulators: a U favours moments, and an order of charges or orbitals that would open a gap can be missed."]}, "run_times": {"this_property": ["r²SCAN+U single point with electric field gradients, 2 runs (30 atoms, spin-polarised): 54 s (150 k-points) and 75 s (256 k-points) on 16 vCPUs (AMD EPYC).", "r²SCAN+U single point (30 atoms, 216 k-points, spin-polarised): 84 s on 16 vCPUs (AMD EPYC).", "Together these used 57 vCPU-minutes."]}}